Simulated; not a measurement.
{"formula": "Ca2IrCu3Ge4", "space_group": "P-4m2", "property": "Mössbauer parameters", "of": {"nucleus": "193Ir"}, "method": {"name": "r²SCAN", "program": "dft", "known_error": "These runs use's own PAW data, which differ from the ground state's."}, "notes": ["Spin–orbit coupling is left out, which can move the gradients at and beside Ir. In our tests it moved some heavy elements' by next to nothing, and Bi's in Bi₂Se₃ by over half."], "structure": {"cell": {"a": 4.138, "c": 10.171}, "sites": [["Ca", "2g", 0, 0.5, 0.252], ["Ir", "1a", 0, 0, 0], ["Cu", "1b", 0.5, 0.5, 0], ["Cu", "2g", 0, 0.5, 0.6332], ["Ge", "1c", 0.5, 0.5, 0.5], ["Ge", "1d", 0, 0, 0.5], ["Ge", "2g", 0, 0.5, 0.8688]], "relaxed_in": "r²SCAN", "starting_structure": "a calculated one from the Alexandria database"}, "values": {"sites": {"Ir": {"isomer_shift_mm_per_s": 0.16, "quadrupole_splitting_mm_per_s": -1.19, "Vzz_1e21_V_per_m2": -7.7, "asymmetry": 0, "Vzz_axis": "along c"}}}, "ground_state": {"method": "r²SCAN", "program": "dft", "energy_above_hull_meV_per_atom": 63, "magnetic_order": "none"}, "notes_on_the_results": {"notes": ["The parameters are for atoms at rest. Velocities are for the γ ray of 73 keV. The splitting has the sign of eQVzz, for the ground level's tabulated quadrupole moment Q of +751 mb (Stone, IAEA, INDC(NDS)-0833, 2021).", "By Löwdin's projections in the DFT code, Ir's d orbitals hold 8.13 electrons, and dxy + dx²−y² − (dxz + dyz)/2 − dz² is −0.14, with z along the axis of Vzz. These counts move charge from anions to cations, so they compare only between sites with like neighbours, and to about 0.03 electron. A positive imbalance makes Vzz more positive, but uneven p orbitals, which aren't counted, often outweigh it.", "The isomer shift is against Ir metal, from the density at the nucleus by a straight line that is fitted to the measured shifts of 7 sites. So few sites make the known error itself unsure, and five of them are complex ions, which we calculated in salts of our own choice."]}, "run_times": {"this_property": ["r²SCAN single point with electric field gradients (10 atoms, 2,250 k-points): 3.9 min on 4 vCPUs (Intel Xeon).", "r²SCAN single point with electric field gradients on a coarser k-mesh as a check (10 atoms, 1,024 k-points): 46 s on 4 vCPUs (Intel Xeon).", "r²SCAN single point (10 atoms, 486 k-points): 51 s on 4 vCPUs (AMD EPYC).", "Together these used 22 vCPU-minutes."]}}